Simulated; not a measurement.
{"series": "Kinks every 2.5 periods in the A step (close-packed, with a square microfacet) between the (111) terraces of fcc crystals", "what_changes": "the crystal", "about": "These values are gathered from the members' own records, and the series may have further members that aren't given here. A pair of members is compared in the methods that have both. The methods disagree on it if two put it in opposite orders, each by more than any stated margin, and it's otherwise too close to tell if one is within that margin. Signs are counted likewise. A percentage is null where the mean size is within the margin. Agreement between methods doesn't show that they're right.", "quantities": [{"quantity": "the kink's energy, in meV", "methods_and_checks": [{"for": ["Al"], "about": "Single points in VASP on PBEsol's structures, each stretched to the method's own bulk lattice, at 0 K and with no reconstruction. The slabs are about 24 Å thick, with 0.6 eV of smearing. The k-mesh is about 1.4 times as dense each way as our usual one. The method missed our check against ten measured kink energies: r²SCAN+rVV10 was within about 35% on Cu, Ag and Ni, up to 53% high on Pt, and far off on Pb. It was far off on TiN too, in a comparison that isn't like for like."}, {"for": ["Cu"], "about": "Single points in VASP on PBEsol's structures, each stretched to the method's own bulk lattice, at 0 K and with no reconstruction. The slabs are about 18 Å thick, with 0.3 eV of smearing. The k-mesh is about 1.4 times as dense each way as our usual one. The method missed our check against ten measured kink energies: r²SCAN+rVV10 was within about 35% on Cu, Ag and Ni, up to 53% high on Pt, and far off on Pb. It was far off on TiN too, in a comparison that isn't like for like."}, {"for": ["Ir", "Ni", "Rh"], "about": "Single points in VASP on PBEsol's structures, each stretched to the method's own bulk lattice, at 0 K and with no reconstruction. The slabs are about 12.5 Å thick, with 0.3 eV of smearing. The method missed our check against ten measured kink energies: r²SCAN+rVV10 was within about 35% on Cu, Ag and Ni, up to 53% high on Pt, and far off on Pb. It was far off on TiN too, in a comparison that isn't like for like."}, {"for": ["Pt"], "about": "Single points in VASP on PBEsol's structures, each stretched to the method's own bulk lattice, at 0 K and with no reconstruction. The slabs are about 18 Å thick, with 0.3 eV of smearing. The method missed our check against ten measured kink energies: r²SCAN+rVV10 was within about 35% on Cu, Ag and Ni, up to 53% high on Pt, and far off on Pb. It was far off on TiN too, in a comparison that isn't like for like."}, {"for": ["fcc Co"], "about": "Single points in VASP on PBEsol's structures, each stretched to the method's own bulk lattice, at 0 K and with no reconstruction. The slabs are about 12.5 Å thick, with 0.3 eV of smearing. The method missed our check against ten measured kink energies: r²SCAN+rVV10 was within about 35% on Cu, Ag and Ni, up to 53% high on Pt, and far off on Pb. It was far off on TiN too, in a comparison that isn't like for like. For cobalt, r²SCAN+rVV10 may be unreliable. Unlike PBEsol, RPBE and the LDA, it puts the fcc crystal below the hcp one in our runs, and its energies of steps on fcc Co(100) are 53 to 71% above PBEsol's."}], "members": [{"member": "Al", "r²SCAN+rVV10": 105.0, "PBEsol": 112.0, "RPBE": 91.0, "LDA": 107.0}, {"member": "Cu", "r²SCAN+rVV10": 142.0, "PBEsol": 146.0, "RPBE": 114.0, "LDA": 159.0}, {"member": "Ir", "r²SCAN+rVV10": 259.0, "PBEsol": 283.0, "RPBE": 220.0, "LDA": 294.0}, {"member": "Ni", "r²SCAN+rVV10": 174.0, "PBEsol": 189.0, "RPBE": 151.0, "LDA": 200.0}, {"member": "Pt", "r²SCAN+rVV10": 193.0, "PBEsol": 208.0, "RPBE": 153.0, "LDA": 221.0}, {"member": "Rh", "r²SCAN+rVV10": 213.0, "PBEsol": 233.0, "RPBE": 180.0, "LDA": 248.0}, {"member": "fcc Co", "r²SCAN+rVV10": 205.0, "PBEsol": 182.0, "RPBE": 148.0, "LDA": 184.0}], "agreement": {"margin": 15.0, "all methods": {"on_each_member's_sign": {"agree": 7, "disagree": 0}, "on_each_pair's_order": {"agree": 17, "disagree": 1, "too_close_to_tell": 3}}, "PBEsol against r²SCAN+rVV10": {"on_each_member's_sign": {"agree": 7, "disagree": 0}, "on_each_pair's_order": {"agree": 18, "disagree": 0, "too_close_to_tell": 3}, "mean_difference": 8.86, "mean_absolute_difference_as_percent_of_the_mean_size": 8.4, "mean_absolute_difference_in_changes_between_members_as_percent_of_their_mean_size": 28.5}, "RPBE against r²SCAN+rVV10": {"on_each_member's_sign": {"agree": 7, "disagree": 0}, "on_each_pair's_order": {"agree": 17, "disagree": 0, "too_close_to_tell": 4}, "mean_difference": -33.4, "mean_absolute_difference_as_percent_of_the_mean_size": 18.1, "mean_absolute_difference_in_changes_between_members_as_percent_of_their_mean_size": 27.4}, "LDA against r²SCAN+rVV10": {"on_each_member's_sign": {"agree": 7, "disagree": 0}, "on_each_pair's_order": {"agree": 18, "disagree": 1, "too_close_to_tell": 2}, "mean_difference": 17.4, "mean_absolute_difference_as_percent_of_the_mean_size": 12.7, "mean_absolute_difference_in_changes_between_members_as_percent_of_their_mean_size": 38.6}}}]}